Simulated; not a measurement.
{"formula": "Mg4SnSi", "space_group": "R-3m", "property": "spin–orbit splittings at the band edges", "method": {"name": "r²SCAN with spin–orbit coupling", "program": "dft", "known_error": "In our tests on 11 semiconductors with no atom heavier than tellurium, r²SCAN's split-off energies were typically 5% under the measured ones (in Carrier and Wei, arXiv:cond-mat/0403409), while its gaps are usually too narrow, and its spin splittings have had only one test against measurement (Sakano et al., arXiv:1205.3005)."}, "notes": ["The bands, and so the gap, were made self-consistent with spin–orbit coupling, with no atom moved.", "The crystal has an inversion, which with time reversal keeps every level twofold, so no band's spins are split.", "Coordinates of k are in the reciprocal axes of the conventional cell.", "The remaining notes are on the crystal's structure and ground state.", "With spin–orbit coupling a gap in r²SCAN is usually too narrow, so it needn't be nearer the real one than the gap without."], "caution": "The crystal's structure or ground state is in some doubt; see the notes after the results.", "structure": {"cell": {"a": 4.636, "c": 22.674}, "sites": [["Mg", "6c", 0, 0, 0.1283], ["Mg", "6c", 0, 0, 0.3788], ["Sn", "3a", 0, 0, 0], ["Si", "3b", 0, 0, 0.5]], "relaxed_in": "r²SCAN", "starting_structure": "a calculated one from the Materials Project"}, "values": {"r²SCAN_gap_without_the_coupling_eV": 0.19, "r²SCAN_gap_with_the_coupling_eV": 0.05, "valence_top_at": "Γ", "conduction_bottom_at": "zone-boundary point k = (0, 0.5, 1)", "valence_split_off_energy_eV": 0.33, "valence_spin_splitting_meV": 0, "valence_spin_splitting_coefficient_α_eV_Å": 0, "conduction_spin_splitting_meV": 0, "conduction_spin_splitting_coefficient_α_eV_Å": 0}, "ground_state": {"method": "r²SCAN", "program": "dft", "energy_above_hull_meV_per_atom": 20, "magnetic_order": "none"}, "notes_on_the_results": {"notes": ["Without the coupling, the valence edge at Γ has three levels within 206 meV. With it, the second pair of levels there lies 156 meV lower than the first, and the third 454 meV lower. That fits one threefold level which the crystal field has split, with a split-off energy of 333 meV, though the levels' orbitals weren't examined.", "Without the coupling, the conduction edge isn't a threefold level that lies clear of the other bands, so it gets no split-off energy.", "The remaining notes are on the crystal's structure and ground state.", "In r²SCAN, a gap as narrow as this crystal's is often half the real one, or less."]}, "run_times": {"this_property": ["r²SCAN+SOC single point with band energies (6 atoms, 108 k-points, with a search for the band edges over many further k-points): 7 s on 16 vCPUs (AMD EPYC)."]}}